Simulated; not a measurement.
{"formula": "Na3MoO4Cl", "space_group": "P4/nmm", "property": "effective masses", "method": {"name": "r²SCAN without spin–orbit coupling or phonons, as the bare bands' conductivity masses, averaged over each edge's carriers at 300 K", "program": "The DFT code and BoltzTraP2 26.3.1"}, "notes": ["A carrier's mass is the harmonic mean over directions.", "The distance to the next band is the least at one k-point, among the states within 0.1 eV of the edge.", "The remaining notes are on the crystal's structure and ground state.", "In a wide-gap oxide of Ti, V, Nb, Ta, Mo or W, the gap in r²SCAN is typically 0 to 15% below the measured edge of absorption, by our tests."], "caution": "Some of these results are doubtful; see the notes after them.", "structure": {"origin_choice": 2, "cell": {"a": 7.456, "c": 5.304}, "sites": [["Na", "2c", 0.25, 0.25, 0.3566], ["Na", "4d", 0, 0, 0], ["Mo", "2b", 0.75, 0.25, 0.5], ["O", "8i", 0.25, 0.5602, 0.299], ["Cl", "2c", 0.25, 0.25, 0.8415]], "relaxed_in": "r²SCAN", "starting_structure": "a measured one from the Crystallography Open Database"}, "values": {"electron_mass_mₑ": 3.0, "electron_masses_by_direction_mₑ": {"in the ab plane": 2.7, "along c": 3.9}, "electron_density_of_states_mass_mₑ": 2.9, "effective_density_of_conduction_states_at_300_K_per_cm3": 1.2e+20, "conduction_bottom_at": "Γ", "distance_to_the_next_conduction_band_eV": 0.08, "hole_mass_mₑ": 18, "hole_masses_by_direction_mₑ": {"in the ab plane": 43, "along c": 8.3}, "hole_density_of_states_mass_mₑ": 27, "effective_density_of_valence_states_at_300_K_per_cm3": 3.6e+21, "valence_top_at": "Z", "distance_to_the_next_valence_band_eV": 0.0}, "ground_state": {"method": "r²SCAN", "program": "dft", "energy_above_hull_meV_per_atom": 1, "magnetic_order": "none"}, "notes_on_the_results": {"notes": ["Two bands meet at the valence top.", "HSE06 puts the valence top at R, so the holes' masses may differ from these."], "on_the_method": {"known_error": "We have no test on bands as narrow as its electrons' and holes', whose masses depend strongly on the functional, and whose real carriers often hop as small polarons."}}, "run_times": {"this_property": ["r²SCAN single point with band energies (18 atoms, 45 k-points, bands at 30 k-points): 20 s on 4 vCPUs (AMD EPYC).", "r²SCAN single point with band energies, 4 runs (18 atoms, 45 k-points): from 8 s (bands at 49 k-points) to 19 s (bands at 320 k-points) on 16 vCPUs (AMD EPYC), summing to 56 s.", "BoltzTraP2, band interpolation and Boltzmann transport (18 atoms, 14 bands, 205 irreducible k-points): 6 s on 4 vCPUs (Intel Xeon).", "Together these used 17 vCPU-minutes."]}}